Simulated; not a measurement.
{"formula": "Sc3Hf2Cu3", "space_group": "Immm", "property": "orbital make-up of the electronic states", "method": {"name": "r²SCAN, with Löwdin's projections of the states", "program": "our DFT code", "known_error": "In our tests on 61 crystals, our DFT code and VASP agreed within 0.05 eV on a centre and 1 point on a share nine times in ten, but another choice of orbitals often changes a share by 10 to 60% of itself, and typically moves a centre by 0.1 eV, or by 0.3 for an early metal's d and 0.7 for a metal's p."}, "notes": ["Our DFT code projects the states on free atoms' orbitals, made orthogonal by Löwdin's method, and our own script averages over energy, so counts and shares are approximate.", "A shell's centre is the mean energy of the middle 80% of its filled states, over all its element's atoms, and its marks are the means around their 10% and 90% points. Its count includes its share of the bonds, so a formally empty shell has one too.", "Energies are from the Fermi level, and states are counted down to −12 eV, or −17 for Sc 3d and Hf 5d. A shell may have gaps between its marks, so its centre is a mean and needn't be a level. Weight in a distant band can pull a mark far out, and the centre too.", "Densities of states are of both spins, and are converged to about 5%, except beside narrow peaks and in dips. Those at the Fermi level are averaged over about 0.1 eV, so beside a steep edge they take in its tail.", "The rest of the states lies in shells that aren't named, such as most elements' outer s, or in no orbital, as between the atoms. Most metals' empty p shells aren't projected on, so their neighbours' counts and shares take in part of that weight.", "The d shell of Sc is wide enough to take in part of the neighbours' states, so its weight in the filled states and at the Fermi level can be too high.", "These states are calculated without spin–orbit coupling, which would split Hf 5d."], "values": {"filled_shells": {"Sc 3d": {"electrons_per_atom": 1.9, "centre_eV": -1.78, "lower_mark_eV": -4.0, "upper_mark_eV": -0.2}, "Hf 5d": {"electrons_per_atom": 3.2, "centre_eV": -1.71, "lower_mark_eV": -3.8, "upper_mark_eV": -0.3}, "Cu 3d": {"electrons_per_atom": 9.7, "centre_eV": -3.36, "lower_mark_eV": -3.8, "upper_mark_eV": -2.7}}, "states_at_the_fermi_level_per_eV_per_atom": 0.91, "mean_states_per_eV_per_atom_in_ranges_from_the_fermi_level": {"−1.5 to 0 eV": 0.75, "−0.3 to 0 eV": 0.85, "0 to 0.3 eV": 0.72, "0 to 1.5 eV": 0.94}, "shares_at_the_fermi_level_percent": {"Sc 3d": 40, "Hf 5d": 31, "Cu 3d": 7, "the rest": 22}, "states_at_the_fermi_level_per_eV_per_atom_of_its_element": {"Sc 3d": 0.98, "Hf 5d": 1.1, "Cu 3d": 0.17}}, "structure": {"cell": {"a": 3.222, "b": 4.716, "c": 19.412}, "sites": [["Sc", "2a", 0, 0, 0], ["Sc", "4j", 0.5, 0, 0.3801], ["Hf", "4i", 0, 0, 0.2282], ["Cu", "2c", 0.5, 0.5, 0], ["Cu", "4j", 0.5, 0, 0.1142]], "relaxed_in": "r²SCAN", "starting_structure": "a calculated one from the Alexandria database"}, "ground_state": {"method": "r²SCAN", "program": "our DFT code", "energy_above_hull_meV_per_atom": 50, "magnetic_order": "none"}, "notes_on_the_results": {"notes": ["Within 1.5 eV of the Fermi level the density of states, per eV and atom and averaged over about 0.1 eV, is highest (1.36) at +0.70 eV. Within 1.5 eV of the Fermi level it is lowest (0.58) at −0.70 eV."]}, "run_times": {"this_property": ["Our DFT code, r²SCAN single point with density of states (8 atoms, 11×11×11 k-mesh, 21×21×21 k-mesh for the density of states): 87 s on 16 vCPUs (AMD EPYC)."]}}